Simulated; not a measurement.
{"property": "core-level binding energies and their shifts (XPS)", "surface": "bare Pt(111)", "species": "What this step leaves on the surface.", "step": "Dissociative adsorption, on bare Pt(111): BCl₃ dissociates at its bond to Cl", "equation": "BCl₃ → BCl₂* + Cl*", "notation": "A star marks what is bound to the surface.", "molecules": ["BCl₃, boron trichloride"], "structure_from": "r²SCAN+rVV10 in our DFT code relaxed it, after a search with a learned potential. In that functional the step's energy is -1.80 eV, where a negative one is downhill. That doesn't show that the step occurs, and the product may have lower forms.", "series": ["Core levels after a step on several surfaces: BCl₃ dissociates at its bond to Cl, changing the surface", "Core levels after a step on bare Pt(111): MCl₃ dissociates at its bond to Cl, changing the central atom M", "Core levels after a step on bare Pt(111): BL₃ dissociates at its bond to L, changing the ligand L"], "slab": "The slab was cut from the bulk crystal, with 4 atomic layers. The lowest 2 are held at the bulk's places. Here its cell has 64 Pt, B and 3 Cl in all, on 1.07 nm², which makes 0.94 of the added species per nm².", "definition": "A binding energy is the energy that takes one electron out of that atom's core shell, with the other electrons relaxed and the nuclei held, as in the main line of an X-ray photoelectron spectrum (XPS). It counts from the Fermi level. For a shift from a gas, the clean face's work function is added. A shift is this line less the other, so that a positive one is a higher binding energy. Its initial-state part is the change in the depth of the shell's Kohn–Sham level without a hole, and its final-state part is the rest, which is negative where the hole is better screened. Satellites, multiplets and vibrations are left out.", "method": "Plane-wave PAW DFT in VASP 6.6.1, in r²SCAN, RPBE and PBEsol, all on that one structure, with a cutoff of 450 eV, real-space projectors, Gaussian smearing of 0.15 eV, a Γ-centred 3×3 mesh, and the Coulomb kernel cut off across the vacuum. The PAW files are Pt, B and Cl_GW. Each energy is the difference of two self-consistent total energies, with and without the hole (ΔSCF). The hole is spherical and has no spin, and the rest of the core is frozen. The runs have no spin. The electron goes to the Fermi level. Our own classical correction, for a charge and its mirror image with the calculated dipole, takes out the repulsion of the hole's periodic images. Charges are Bader's, from critic2, and count the hole's own. They're only a rough guide to a shift, since a hole makes its atom's basin swell, and the border between two atoms of one element moves easily. So a species' gain of Bader electrons overstates what the hole draws from the slab, most of all where its atom is bonded to the surface. A bond here is a distance within about 0.4 Å of the sum of two covalent radii.", "scale": "The calculation gives only differences, so each functional is made to match one measured line of each element, which no shift depends on: B 1s at 199.98 eV in BCl3 gas (as given by Beach, 1985); Cl 2p3/2 at 207.39 eV in HCl gas (as given by Beach, 1985); Pt 4f7/2 at 71.07 eV from the Fermi level in platinum (as given by NIST Technical Note 1289).", "known_errors": "Our lab check was on faces of metals, clean and with atoms or small molecules. r²SCAN missed 19 measured shifts of the substrate's own top atoms by 0.07 eV on average, or 20% of their mean size (RPBE by 0.06 eV and PBEsol by 0.06 eV), and by 0.1 at most, and had the right sign in 15 of the 15 of 0.2 eV or more. It missed 34 binding energies by 0.20 eV on average, or 0.05% (RPBE by 0.26 eV and PBEsol by 0.27 eV), and by 0.7 at most. In a change of those from one species or surface to another it missed by 0.29 eV, or 23% of the changes' mean size. That met our own marks. It had no case like this one, with such a species on this sort of substrate, so these values' errors may be larger. On the molecules by which we chose the PAW files, r²SCAN's shifts differed on average from those of all-electron PySCF, whose whole core relaxes, by 0.10 eV for B (3%; 5 molecules; 0.12 eV in the final-state part alone), 0.09 eV for Cl (3%; 7 molecules; 0.03 eV in the final-state part alone) and 0.03 eV for Pt (2%; 3 molecules; 0.05 eV in the final-state part alone). In tests on Al, Cu or Ru, a line moved by 0.02 eV on average and 0.07 at most with the holes twice as far apart, at the same coverage (6 holes, in PBEsol); by 0.01 eV on average and 0.02 at most with a finer k-mesh (6 holes, in PBEsol); by 0.04 eV on average and 0.14 at most with a cutoff of 600 eV and exact projectors (6 holes, in r²SCAN). At the top of a tall species the holes' distance moved one by 0.11 eV. No thicker slab of a metal was tested. No shift of a surface species from a free molecule was checked against measurements, and such a one also has the error of the face's vacuum level. The lines are for this coverage, and include the field of the species in the other cells. In three PBEsol tests outside metals, a quarter of the coverage moved a line by 0.14 to 0.37 eV, or 14 to 27% of the species' change to the vacuum level. A line also depends on its structure: bonds 0.02 Å shorter moved one molecule's Hf 4f by 0.22 eV.", "doubts_on_the_structure": ["The program warned of the electronic state or energy of the lowest product (unconfirmed nonmagnetic state)."], "substrate": {"about": "Its own lines are of a hole in a supercell of 64 atoms of the bulk crystal, at the slab's calculated lattice. The scales' crystals have lattices of their own, so even a pure metal's line can differ a little from the one that sets its scale.", "binding_energy_eV": {"Pt 4f7/2": {"r²SCAN": 71.06, "RPBE": 71.06, "PBEsol": 71.06}}, "clean_face's_work_function_eV": {"r²SCAN": 5.79, "RPBE": 5.53, "PBEsol": 5.84}, "work_function_with_the_species_in_r²SCAN_eV": 5.65}, "lines": [{"line": "B 1s", "atom": "B1", "which_is": "B in BCl2, bonded to 2 Cl, and to 2 Pt of the surface", "atoms_like_it_with_itself": 1, "bond_lengths_ang": {"Cl": [1.78, 1.88], "surface Pt": [2.1, 2.1]}, "height_over_the_clean_face's_outermost_heavy_atom_ang": 1.8, "binding_energy_eV": {"r²SCAN": 190.17, "RPBE": 190.5, "PBEsol": 190.46}, "shifts": [{"from": "free BCl3's B bonded to 3 Cl", "eV": {"r²SCAN": -4.02, "RPBE": -3.95, "PBEsol": -3.68}, "initial-state_part_in_r²SCAN_eV": -0.68, "final-state_part_in_r²SCAN_eV": -3.34}], "in_r²SCAN": {"bader_charge_without_and_with_the_hole_e": [1.44, 0.2], "species'_gain_of_bader_electrons_with_the_hole": 1.38, "correction_for_the_hole's_images_already_included_eV": 0.0}}, {"line": "Cl 2p3/2", "atom": "Cl2", "which_is": "Cl, bonded to 3 Pt of the surface", "atoms_like_it_with_itself": 1, "bond_lengths_ang": {"surface Pt": [2.46, 2.47, 2.47]}, "height_over_the_clean_face's_outermost_heavy_atom_ang": 1.8, "binding_energy_eV": {"r²SCAN": 198.44, "RPBE": 198.55, "PBEsol": 198.6}, "shifts": [{"from": "free BCl3's Cl bonded to B", "eV": {"r²SCAN": -2.65, "RPBE": -2.71, "PBEsol": -2.43}, "initial-state_part_in_r²SCAN_eV": 1.3, "final-state_part_in_r²SCAN_eV": -3.95}], "in_r²SCAN": {"bader_charge_without_and_with_the_hole_e": [-0.3, 0.03], "species'_gain_of_bader_electrons_with_the_hole": 0.68, "correction_for_the_hole's_images_already_included_eV": 0.0}}, {"line": "Cl 2p3/2", "atom": "Cl3", "which_is": "Cl in BCl2, bonded to B, and to Pt of the surface", "atoms_like_it_with_itself": 1, "bond_lengths_ang": {"B": [1.88], "surface Pt": [2.51]}, "height_over_the_clean_face's_outermost_heavy_atom_ang": 2.5, "binding_energy_eV": {"r²SCAN": 198.47, "RPBE": 198.56, "PBEsol": 198.56}, "shifts": [{"from": "free BCl3's Cl bonded to B", "eV": {"r²SCAN": -2.62, "RPBE": -2.7, "PBEsol": -2.47}, "initial-state_part_in_r²SCAN_eV": 0.72, "final-state_part_in_r²SCAN_eV": -3.34}], "in_r²SCAN": {"bader_charge_without_and_with_the_hole_e": [-0.55, -0.03], "species'_gain_of_bader_electrons_with_the_hole": 0.68, "correction_for_the_hole's_images_already_included_eV": -0.02}}, {"line": "Cl 2p3/2", "atom": "Cl4", "which_is": "Cl in BCl2, bonded to B", "atoms_like_it_with_itself": 1, "bond_lengths_ang": {"B": [1.78]}, "height_over_the_clean_face's_outermost_heavy_atom_ang": 3.0, "binding_energy_eV": {"r²SCAN": 198.34, "RPBE": 198.42, "PBEsol": 198.39}, "shifts": [{"from": "free BCl3's Cl bonded to B", "eV": {"r²SCAN": -2.75, "RPBE": -2.83, "PBEsol": -2.64}, "initial-state_part_in_r²SCAN_eV": -0.04, "final-state_part_in_r²SCAN_eV": -2.71}], "in_r²SCAN": {"bader_charge_without_and_with_the_hole_e": [-0.67, -0.03], "species'_gain_of_bader_electrons_with_the_hole": 0.66, "correction_for_the_hole's_images_already_included_eV": -0.05}}, {"line": "Pt 4f7/2", "atom": "Pt5", "which_is": "surface Pt bonded to 9 Pt, and to Cl of the species", "atoms_like_it_with_itself": 4, "bond_lengths_ang": {"Pt": "2.67 to 3.02", "species Cl": [2.47]}, "height_over_the_clean_face's_outermost_heavy_atom_ang": 0.0, "binding_energy_eV": {"r²SCAN": 71.02, "RPBE": 70.98, "PBEsol": 70.98}, "shifts": [{"from": "the substrate's own line", "eV": {"r²SCAN": -0.04, "RPBE": -0.08, "PBEsol": -0.08}, "initial-state_part_in_r²SCAN_eV": -0.19, "final-state_part_in_r²SCAN_eV": 0.15}], "in_r²SCAN": {"bader_charge_without_and_with_the_hole_e": [0.04, 0.09], "range_of_the_like_atoms'_initial-state_shifts_from_this_one_eV": [-0.01, 0.11], "correction_for_the_hole's_images_already_included_eV": 0.0}}, {"line": "Pt 4f7/2", "atom": "Pt6", "which_is": "surface Pt bonded to 9 Pt, and to B of the species", "atoms_like_it_with_itself": 2, "bond_lengths_ang": {"Pt": "2.70 to 2.89", "species B": [2.1]}, "height_over_the_clean_face's_outermost_heavy_atom_ang": 0.1, "binding_energy_eV": {"r²SCAN": 71.26, "RPBE": 71.21, "PBEsol": 71.18}, "shifts": [{"from": "the substrate's own line", "eV": {"r²SCAN": 0.2, "RPBE": 0.15, "PBEsol": 0.12}, "initial-state_part_in_r²SCAN_eV": -0.22, "final-state_part_in_r²SCAN_eV": 0.42}], "in_r²SCAN": {"bader_charge_without_and_with_the_hole_e": [-0.18, -0.1], "correction_for_the_hole's_images_already_included_eV": 0.0}}], "agreement_of_the_functionals": {"shifts_whose_sign_they_agree_on": 5, "shifts_whose_sign_they_disagree_on": 0, "other_shifts_within_0.1_eV_of_zero_in_one_or_more": 1, "their_mean_span": "0.19 eV, or 9% of the shifts' mean size"}, "clean_face's_top_atoms'_binding_energies_in_r²SCAN_eV": ["Pt bonded to 9 Pt, 0.0 Å deep: 70.72", "Pt bonded to 12 Pt, 2.3 Å deep: 71.01"], "structure": {"about": "In Å, with z along the outward normal. The atoms with lines are numbered, and the rest of the species and the slab's nearest atoms follow.", "cell_ang": [[11.102, 0.0, 0.0], [-5.551, 9.615, 0.0], [0.0, 0.0, 20.0]], "atoms": ["B1 0.00 0.00 0.00", "Cl2 -3.35 -4.47 0.01", "Cl3 -1.50 0.86 0.73", "Cl4 1.09 -0.63 1.26", "Pt5 -3.37 -6.21 -1.75", "Pt6 -0.53 -1.25 -1.61", "Pt 0.81 1.09 -1.60", "Pt -4.84 -3.61 -1.75", "Pt -1.86 -3.59 -1.75", "Pt -2.04 1.18 -1.71", "Pt -3.37 -7.67 -3.99", "Pt -1.95 -8.51 -1.74", "Pt 2.23 -1.29 -1.74", "Pt 0.85 -3.67 -1.74", "Pt -6.17 -6.07 -1.79", "Pt -4.73 -5.28 -4.03", "Pt -0.56 -6.09 -1.79", "Pt -1.96 -5.28 -4.03", "Pt -3.37 -1.24 -1.80", "Pt 0.82 -0.47 -4.01", "Pt -0.59 -2.86 -3.99", "Pt -1.93 -0.48 -4.01"]}, "run_times": ["the ground state of a slab in VASP, in PBEsol and then RPBE and then r²SCAN (68 atoms): 1,771 s on 16 vCPUs (AMD EPYC).", "a core hole of a slab in VASP, in PBEsol and then RPBE and then r²SCAN, 6 runs (68 atoms): 1,392 to 2,422 s each on 16 vCPUs (AMD EPYC, Intel Xeon)."]}